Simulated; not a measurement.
{"formula": "Zn2MoO4(TeO3)", "space_group": "P2_1", "property": "dielectric response", "method": {"name": "r²SCAN perturbation theory, at 0 K", "program": "dft", "known_error": "In our tests against measurements, in r²SCAN, electronic permittivities under 5, in transition metals' compounds, were typically 10% off (4 crystals), and static ones under 20 were 4% off (85, mostly measured at room temperature)."}, "notes": ["The indices and the reflectance, at normal incidence, hold well below the gap and above the vibrations, and the polarisability is by Clausius and Mossotti's relation. A single permittivity is a mean over directions, and the single index and the reflectance follow from the mean electronic permittivity. The principal indices are listed lowest first, and the birefringence is their spread.", "Tensors have x along a and y in the plane of a and b, and a Born tensor is that of the atom at its site's listed position, with a row for each direction of the field. An element's sites are numbered in the structure's order.", "The listed frequencies are harmonic, at Γ and transverse, with each degenerate set given once. Stability away from Γ wasn't calculated.", "The static permittivity is for a cell that keeps its shape, so it leaves out any part from a piezoelectric strain.", "The values leave out spin–orbit coupling.", "The remaining notes are on the crystal's structure and ground state.", "In a wide-gap oxide of Ti, V, Nb, Ta, Mo or W, the gap in r²SCAN is typically 0 to 15% below the measured edge of absorption, by our tests."], "structure": {"cell": {"a": 5.163, "b": 8.43, "c": 7.267, "beta": 99.53}, "sites": [["Zn", "2a", 0.0233, 0, 0.2616], ["Zn", "2a", 0.4476, 0.176, 0.9859], ["Mo", "2a", 0.4227, 0.67, 0.4832], ["Te", "2a", 0.0141, 0.8886, 0.8574], ["O", "2a", 0.1882, 0.346, 0.954], ["O", "2a", 0.2057, 0.6972, 0.8689], ["O", "2a", 0.2212, 0.5204, 0.5522], ["O", "2a", 0.2454, 0.8484, 0.4473], ["O", "2a", 0.2522, 0.9891, 0.0487], ["O", "2a", 0.2872, 0.1935, 0.3453], ["O", "2a", 0.4966, 0.1096, 0.7337]], "relaxed_in": "r²SCAN", "starting_structure": "a measured one from the Crystallography Open Database"}, "values": {"static_permittivity": 10.3, "electronic_permittivity": 3.82, "ionic_permittivity": 6.46, "refractive_index": 1.95, "principal_refractive_indices": [1.93, 1.933, 2.001], "birefringence": 0.071, "reflectance_below_the_gap": 0.104, "electronic_polarisability_Å3_per_formula_unit": 18.0, "static_permittivity_tensor": [[10.3, 0, 1.4], [0, 9.9, 0], [1.4, 0, 10.6]], "electronic_permittivity_tensor": [[3.83, 0, 0.14], [0, 3.74, 0], [0.14, 0, 3.9]], "born_charges_e": [{"site": "Zn1", "mean": 2.63, "tensor": [[2.46, -0.04, -0.05], [-0.68, 2.61, 0.04], [0.01, 0.15, 2.82]]}, {"site": "Zn2", "mean": 2.4, "tensor": [[2.68, -0.03, -0.03], [0.33, 2.21, 0.02], [-0.17, 0.5, 2.31]]}, {"site": "Mo", "mean": 4.35, "tensor": [[4.18, 0, 0.09], [-0.11, 4.32, 0.18], [0.33, 0.05, 4.54]]}, {"site": "Te", "mean": 3.45, "tensor": [[3.56, 0.31, 0.57], [0.25, 3.36, 0.92], [0.36, 0.68, 3.42]]}, {"site": "O1", "mean": -1.72, "tensor": [[-1.97, 0.64, 0.64], [0.37, -1.5, 0.19], [0.34, -0.11, -1.7]]}, {"site": "O2", "mean": -1.8, "tensor": [[-1.9, 0.64, -0.28], [0.44, -2.12, 0.07], [-0.22, -0.24, -1.39]]}, {"site": "O3", "mean": -1.72, "tensor": [[-2.08, -1.12, 0.82], [-1.19, -1.91, 0.41], [0.54, 0.35, -1.18]]}, {"site": "O4", "mean": -1.71, "tensor": [[-1.35, 1.14, -0.25], [1.14, -2.74, 0.58], [-0.29, 0.59, -1.03]]}, {"site": "O5", "mean": -1.82, "tensor": [[-1.68, -0.58, -0.65], [-0.79, -1.83, -0.78], [-0.07, -0.31, -1.96]]}, {"site": "O6", "mean": -2.21, "tensor": [[-2.63, 0.34, -1.81], [0.34, -1.36, 0.4], [-1.87, 0.48, -2.65]]}, {"site": "O7", "mean": -1.83, "tensor": [[-1.27, -0.16, 0.95], [-0.24, -1.04, 0.63], [1.03, 0.5, -3.17]]}], "infrared_active_frequencies_cm-1": [64, 77, 79, 82, 85, 87, 101, 103, 107, 107, 116, 132, 132, 136, 145, 154, 155, 164, 166, 170, 177, 182, 196, 198, 204, 207, 232, 260, 262, 277, 283, 287, 290, 308, 310, 319, 327, 333, 336, 341, 351, 387, 395, 399, 423, 476, 489, 511, 518, 662, 674, 690, 714, 734, 753, 779, 802, 810, 854, 863, 908, 927, 934], "permittivity_that_each_adds": [0.26, 0.04, 0.51, 0.35, 0.01, 0.15, 0.02, 0.1, 0.02, 0.26, 0.23, 0.03, 0.54, 0.4, 0.05, 0.11, 0.2, 0.03, 0.23, 0.01, 0.1, 0.02, 0.14, 0.18, 0.11, 0.21, 0.04, 0.14, 0.01, 0.06, 0.06, 0.12, 0.01, 0.02, 0.0, 0.0, 0.0, 0.01, 0.07, 0.05, 0.01, 0.13, 0.09, 0.0, 0.04, 0.04, 0.02, 0.0, 0.26, 0.06, 0.31, 0.02, 0.04, 0.1, 0.0, 0.01, 0.09, 0.18, 0.13, 0.01, 0.01, 0.01, 0.0], "other_optical_frequencies_cm-1": [], "highest_polar_longitudinal_frequency_cm-1": 942}, "ground_state": {"method": "r²SCAN", "program": "dft", "energy_above_hull_meV_per_atom": 0, "magnetic_order": "none"}, "notes_on_the_results": {"notes": ["Of the 6.46 that the ions add to the mean permittivity, 0.54 comes from the vibration at 132 cm⁻¹ (kinetic energy 48% Zn, 34% O and 11% Te). The lowest vibration that adds 0.1 or more is at 64 cm⁻¹ (33% O, 29% Mo, 26% Te and 11% Zn), and adds 0.26. The polar vibrations' mean frequency, weighted by what each adds and taken over inverse squares, is 129 cm⁻¹.", "The lowest optical vibration's kinetic energy is 33% O, 29% Mo, 26% Te and 11% Zn, and the highest one's 99% O."]}, "run_times": {"this_property": ["r²SCAN DFPT Γ-point phonons, permittivity and Born charges with their ground state (22 atoms, 36 k-points, further k-points of its own for the field's response): 92 s on 16 vCPUs (AMD EPYC)."]}}